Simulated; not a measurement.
{"formula": "LuNbO4", "space_group": "P2/c", "property": "point defect", "of": {"defect": "interstitial H"}, "method": {"name": "DD-RSH-CAM supercell at one k-point, with the atoms held where r²SCAN left them after a search in PBEsol, and corrected for its size", "program": "VASP 6.6.1, with our DFT code for the band gap and the permittivities, and pydefect 0.10.1 for the correction", "known_error": "Hydrogen's levels were 0.13 eV from measured ones on average in eight semiconductors, though in wide gaps it came out deep where a shallow state is also seen."}, "notes": ["Charges from +1 to −1 were calculated, in a supercell of 96 atoms whose images lie 10.7 Å apart. There, at one mean-value k-point, away from Γ, VASP relaxed twelve defect structures with PBEsol, and then, with r²SCAN, the best at each charge that the defect held. A relaxation stops, often at its first step in the second functional, once it is predicted to gain under 4 meV more in the first or 8 meV in the second, and that gain is counted. One that runs out of steps may have up to 50 meV left. The size correction (after Kumagai and Oba) uses a static permittivity of 15 to 23 by axis.", "VASP then ran DD-RSH-CAM on three of the defect's structures and on the perfect cell, with the atoms held. Those are the states that were stable in r²SCAN or might become so, and the hybrid hasn't tested any other charge. The valence-band top is the perfect cell's highest level, moved by r²SCAN's step from its k-point to the true top, and the gap of 6.0 eV is DD-RSH-CAM's by our DFT code. DD-RSH-CAM's share of exact exchange falls from 100% at short range to 21% at long range, which is the inverse of the crystal's electronic permittivity, and is half way between at 0.3 Å. Where a band edge is made of d levels whose shell isn't full, DD-RSH-CAM's gap can be far too wide: by 1 to 3 eV in the monoxides from MnO to NiO (Liu et al., 2020, J. Phys.: Condens. Matter 32, 015502). In our tests it is 0.7 eV too wide in TiO₂, whose shell is empty, and in LiCoO₂, whose cobalt has no moment, it is 6.5 eV where HSE06 gives 4.2.", "Only its likeliest places were calculated, so a lower one may have been missed. Only the nearest neighbours are listed, so longer bonds may be left out.", "The remaining notes are on the crystal's structure and ground state.", "In a wide-gap oxide of Ti, V, Nb, Ta, Mo or W, the gap in r²SCAN is typically 0 to 15% below the measured edge of absorption, by our tests."], "caution": "Some of these results are doubtful; see the notes after them.", "values": {"host_band_gap_eV": 6.02, "stable_charges": [1, 0, -1], "transition_levels": [{"charges": "+1/0", "above_valence_band_eV": 4.44, "below_conduction_band_eV": 1.58}, {"charges": "0/-1", "above_valence_band_eV": 5.03, "below_conduction_band_eV": 0.99}]}, "structure": {"cell": {"a": 5.051, "b": 5.358, "c": 5.246, "beta": 95.29}, "sites": [["Lu", "2e", 0, 0.2409, 0.25], ["Nb", "2f", 0.5, 0.7088, 0.25], ["O", "4g", 0.2503, 0.0744, 0.5891], ["O", "4g", 0.2605, 0.4403, 0.9799]], "relaxed_in": "r²SCAN", "starting_structure": "a calculated one from the Materials Project"}, "ground_state": {"method": "r²SCAN", "program": "our DFT code", "energy_above_hull_meV_per_atom": 0, "magnetic_order": "none"}, "notes_on_the_results": {"notes": ["As the Fermi level rises through the gap, the defect's charge goes from +1 to 0, then −1. (+1/0) lies 4.44 eV above the valence-band top and 1.58 eV below the conduction-band bottom. (0/−1) lies 5.03 eV above the valence-band top and 0.99 eV below the conduction-band bottom.", "Counting from the valence-band top, the study from r²SCAN's energies, in HSE06's gap of 5.0 eV, has (+1/−1) at 3.90 eV. That puts (+1/−1) 1.07 eV below HSE06's conduction-band bottom.", "At a charge of +1, it has 1 O at 1.00 Å. At a charge of 0, with one unpaired electron and 92% of the atoms' spin on one Nb, it has 1 O at 0.98 Å. At a charge of −1, it has 1 Nb at 1.87 Å, 3 O at 2.13 to 2.24 Å and 1 Lu at 2.42 Å.", "Another form of this crystal is 5 meV per atom lower, so this one may be unstable to a distortion that this supercell can't hold."]}, "run_times": {"this_property": ["Our DFT code, r²SCAN DFPT permittivity and Born charges with their ground state (12 atoms, 72 k-points, further k-points of its own for the field's response): 12 s on 16 vCPUs (AMD EPYC).", "Our DFT code, RPA@r²SCAN dielectric matrix at one q-point with its ground state (12 atoms, 4 k-points, 1,269 empty bands, 150 eV screening cutoff): 16 s on 16 vCPUs (AMD EPYC).", "Our DFT code, DD-RSH-CAM single point (12 atoms, 40 k-points): 34 s on 16 vCPUs (Intel Xeon).", "Our DFT code, DD-RSH-CAM's screened stand-in single point with band energies (12 atoms, 40 k-points, bands at 3 k-points): 67 s on 16 vCPUs (AMD EPYC).", "Our DFT code, r²SCAN single point (12 atoms, 72 k-points): 8 s on 4 vCPUs (Intel Xeon).", "Our DFT code, HSE06 single point with band energies (12 atoms, 40 k-points, bands at 3 k-points): 52 s on 16 vCPUs (AMD EPYC).", "Our DFT code, r²SCAN single point with band energies (12 atoms, 160 k-points, bands at 4 k-points): 13 s on 4 vCPUs (Intel Xeon).", "Our DFT code, r²SCAN DFPT Γ-point phonons, permittivity and Born charges with their ground state (12 atoms, 72 k-points, further k-points of its own for the field's response): 25 s on 16 vCPUs (AMD EPYC).", "pydefect, finite-size charge corrections, 14 runs: 2 to 3 s each on 4 vCPUs, summing to 29 s.", "Its runs, timed or not, include those on the perfect crystal, and the semilocal search for the defect's structures."]}}